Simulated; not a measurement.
{"formula": "Mg6PdIn", "space_group": "P4/mmm", "property": "relaxed structure and formation energy", "method": {"name": "r²SCAN", "program": "dft", "known_error": "On alloys and other crystals with few anions or none in our tests, it missed measured formation enthalpies by 0.05 eV per atom and volumes by 1.5% on average. Its competing phases and elements may have used any of our builds. Put on one zero, their energies agreed within 0.13 meV per atom in nine of ten, but about one magnetic run in fifty ended in another state."}, "notes": ["A learned potential took the relaxation's first steps, and DFT finished it. No distortion of lower symmetry was looked for, except any that an order of spins or orbitals brings, so the crystal may be unstable against one.", "The hull is built from a list of measured and predicted phases of these elements, in the same method. Most of those were relaxed by a learned potential and then loosely by DFT, which in a few left the potential's cell as it was.", "In our tests the cohesive energies of 22 transition metals missed by 0.4 eV per atom on average, and a compound carries its elements' errors in proportion.", "The states at the Fermi level are averaged over about 0.1 eV.", "A label such as Mg1 counts that element's sites, in the structure's order.", "The formation energy is relative to hcp Mg, fcc Pd (ferromagnetic in r²SCAN, unlike the real metal; the moments lower that metal by about 10 meV per Pd atom) and tetragonal In.", "Our list of phases has no other structure of this formula, so none was compared."], "values": {"formation_energy_eV_per_atom": -0.224, "energy_above_hull_meV_per_atom": 45, "cohesive_energy_eV_per_atom": 2.32, "band_gap_eV": 0.0, "states_at_fermi_level_per_eV_per_atom": 0.3, "unenhanced_sommerfeld_coefficient_mJ_per_K2_per_mol_of_atoms": 0.7, "density_g_per_cm3": 3.8, "volume_Å3_per_atom": 20.06, "magnetic_order": "none", "dimensions_of_bonding": 3, "is_polar": false, "nearest_neighbours_Å": {"Mg–Mg": 2.93, "Mg–Pd": 2.93, "Mg–In": 3.07}, "neighbours": {"Mg1": "8 Mg at 2.93 Å and 4 Pd at 3.07 Å [cuboctahedron]", "Mg2": "4 In at 3.07 Å and 8 Mg at 3.15 Å [cuboctahedron]", "Mg3": "8 Mg (2 at 2.93, 4 at 3.07 and 2 at 3.15 Å), 2 Pd at 2.93 Å and 2 In at 3.15 Å [cuboctahedron]", "Pd": "12 Mg (8 at 2.93 and 4 at 3.07 Å) [cuboctahedron]", "In": "12 Mg (4 at 3.07 and 8 at 3.15 Å) [cuboctahedron]"}, "lowest_mixture_of_other_formulas": [{"formula": "Mg26Pd7", "space_group": "Fm-3", "share_of_atoms": 0.476, "formation_energy_eV_per_atom": -0.366, "structure_is_by_analogy": true}, {"formula": "Mg3In", "space_group": "Pm-3m", "share_of_atoms": 0.308, "formation_energy_eV_per_atom": -0.111, "structure_is_from": "the Materials Project"}, {"formula": "Mg6PdIn2", "space_group": "P-62m", "share_of_atoms": 0.216, "formation_energy_eV_per_atom": -0.283, "structure_is_from": "OQMD"}], "energy_above_that_mixture_meV_per_atom": 45}, "structure": {"cell": {"a": 4.34, "c": 8.518}, "sites": [["Mg", "1a", 0, 0, 0], ["Mg", "1b", 0, 0, 0.5], ["Mg", "4i", 0, 0.5, 0.2312], ["Pd", "1c", 0.5, 0.5, 0], ["In", "1d", 0.5, 0.5, 0.5]], "relaxed_in": "r²SCAN", "before_relaxation": {"source": "a calculated one from the Alexandria database", "space_group": "P4/mmm", "cell": {"a": 4.404, "c": 8.446}, "sites": [["Mg", "1a", 0, 0, 0], ["Mg", "1b", 0, 0, 0.5], ["Mg", "4i", 0, 0.5, 0.2295], ["Pd", "1c", 0.5, 0.5, 0], ["In", "1d", 0.5, 0.5, 0.5]]}}, "notes_on_the_results": {"notes": ["No moments survive from a start with parallel spins."]}, "run_times": {"relaxation_and_ground_state": ["The learned potential PET-MAD, first guess at the structure, which DFT may not use (8 atoms): 29 s on 4 vCPUs (Intel Xeon).", "r²SCAN single point, 4 runs (8 atoms): from 6 s (192 k-points, light settings) to 13 s (512 k-points) on 4 vCPUs (AMD EPYC), summing to 38 s.", "r²SCAN relaxation (8 atoms, 216 k-points, 6 steps): 16 s on 4 vCPUs (AMD EPYC).", "r²SCAN single point with band energies (8 atoms, 294 k-points, bands at 148 k-points): 12 s on 4 vCPUs (AMD EPYC).", "Together these used 6.3 vCPU-minutes."]}}